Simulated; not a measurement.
{"formula": "K3Ag3Ta2S8", "space_group": "C2/c", "property": "effective masses", "method": {"name": "r²SCAN+rVV10 without spin–orbit coupling or phonons, as the bare bands' conductivity masses, averaged over each edge's carriers at 300 K", "program": "The DFT code and BoltzTraP2 26.3.1"}, "notes": ["A carrier's mass is the harmonic mean over directions.", "The distance to the next band is the least at one k-point, among the states within 0.1 eV of the edge.", "Spin–orbit coupling on its heavy atoms can change the masses markedly.", "Coordinates of k are in the reciprocal axes of the conventional cell.", "The remaining notes are on the crystal's structure and ground state.", "r²SCAN+rVV10 puts Cu's and Ag's filled d levels too high, so such a compound's gap is typically 0.6 to 1.1 eV too narrow, and can close."], "caution": "Some of these results are doubtful; see the notes after them.", "structure": {"cell": {"a": 24.344, "b": 5.942, "c": 13.573, "beta": 118.58}, "sites": [["K", "4a", 0, 0, 0], ["K", "8f", 0.1963, 0.4019, 0.1124], ["Ag", "4e", 0, 0.6644, 0.25], ["Ag", "8f", 0.1309, 0.182, 0.2993], ["Ta", "8f", 0.1294, 0.3166, 0.7825], ["S", "8f", 0.051, 0.4582, 0.1521], ["S", "8f", 0.0961, 0.1152, 0.8904], ["S", "8f", 0.1598, 0.088, 0.6826], ["S", "8f", 0.2142, 0.4766, 0.3992]], "relaxed_in": "r²SCAN+rVV10", "starting_structure": "a measured one from the Crystallography Open Database"}, "values": {"electron_mass_mₑ": 3.9, "electron_masses_by_direction_mₑ": {"along b": 3.1, "along c": 3.6, "normal to the bc plane": 5.7}, "electron_density_of_states_mass_mₑ": 6.1, "effective_density_of_conduction_states_at_300_K_per_cm3": 3.8e+20, "conduction_bottom_at": "near k = (0, 0.49, 0)", "distance_to_the_next_conduction_band_eV": 0.0, "hole_mass_mₑ": 2.1, "hole_masses_by_direction_mₑ": {"along b": 0.79, "at 6° from the normal to the bc plane": 9.5, "at 6° from c": 31}, "hole_density_of_states_mass_mₑ": 3.9, "effective_density_of_valence_states_at_300_K_per_cm3": 1.9e+20, "valence_top_at": "near k = (0, 0.49, 0)", "distance_to_the_next_valence_band_eV": 0.0}, "ground_state": {"method": "r²SCAN+rVV10", "program": "dft", "energy_above_hull_meV_per_atom": 0, "magnetic_order": "none"}, "notes_on_the_results": {"notes": ["The remaining notes are on the crystal's structure and ground state.", "Its volume ends 6% larger and its cell's b ends 6% longer than in the measured structure from which it began, which is beyond the usual error."], "on_the_method": {"known_error": "We have no test on bands as narrow as its electrons', whose masses depend strongly on the functional, and whose real carriers often hop as small polarons, while in our tests the holes' masses of nine semiconductors were 13% off HSE06's."}}, "run_times": {"this_property": ["r²SCAN+rVV10 single point with band energies, 5 runs (32 atoms, 16 k-points): from 18 s (bands at 25 k-points) to 3.1 min (bands at 320 k-points) on 16 vCPUs, summing to 8.8 min.", "BoltzTraP2, band interpolation and Boltzmann transport (32 atoms, 16 bands, 441 irreducible k-points): 4 s on 4 vCPUs (Intel Xeon).", "Together these used 2.3 vCPU-hours."]}}